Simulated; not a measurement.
{"formula": "C12H11ClN2O8", "space_group": "C2/c", "property": "electric field gradients and quadrupole couplings", "method": {"name": "r²SCAN+rVV10", "program": "dft", "known_error": "In our tests on 74 crystals, 83 quadrupole couplings of various elements lay typically 10% from the measured ones, and within 25% four times in five, though small ones can be far off."}, "notes": ["The gradients are for atoms at rest. Vzz is the tensor's principal value of largest size. A coupling is the size of eQVzz/h, for the isotope's tabulated quadrupole moment Q (Stone, IAEA, INDC(NDS)-0833, 2021). A site's number counts its element's sites in the structure's order.", "Our tests had no ²H, and no ¹⁴N in a molecule. Where water or a CH₃, NH₃ or NH₄ group turns, a measured coupling is an average, and can be far smaller.", "The remaining notes are on the crystal's structure and ground state.", "In a crystal of molecules, the gap in r²SCAN+rVV10 was typically 35 to 45% narrower than by G₀W₀ in our tests."], "caution": "Some of these results are doubtful; see the notes after them.", "values": {"sites": {"C1": {"Vzz_1e21_V_per_m2": 3.27, "asymmetry": 0.16}, "C2": {"Vzz_1e21_V_per_m2": -3.51, "asymmetry": 0.85}, "C3": {"Vzz_1e21_V_per_m2": 4.7, "asymmetry": 0.13}, "C4": {"Vzz_1e21_V_per_m2": 2.57, "asymmetry": 0.28}, "C5": {"Vzz_1e21_V_per_m2": -3.52, "asymmetry": 0.94}, "C6": {"Vzz_1e21_V_per_m2": 3.59, "asymmetry": 0.36}, "H1": {"Vzz_1e21_V_per_m2": -0.28, "asymmetry": 0.92, "isotope": "2H", "quadrupole_coupling_size_MHz": 0.02, "highest_NQR_line_MHz": 0.019}, "H2": {"Vzz_1e21_V_per_m2": 2.89, "asymmetry": 0.04, "isotope": "2H", "quadrupole_coupling_size_MHz": 0.2, "highest_NQR_line_MHz": 0.152}, "H3": {"Vzz_1e21_V_per_m2": 2.73, "asymmetry": 0.07, "isotope": "2H", "quadrupole_coupling_size_MHz": 0.188, "highest_NQR_line_MHz": 0.145}, "H4": {"Vzz_1e21_V_per_m2": 2.79, "asymmetry": 0.01, "isotope": "2H", "quadrupole_coupling_size_MHz": 0.193, "highest_NQR_line_MHz": 0.145}, "H5": {"Vzz_1e21_V_per_m2": 2.03, "asymmetry": 0.18, "isotope": "2H", "quadrupole_coupling_size_MHz": 0.14, "highest_NQR_line_MHz": 0.112}, "H6": {"Vzz_1e21_V_per_m2": 2.73, "asymmetry": 0.06, "isotope": "2H", "quadrupole_coupling_size_MHz": 0.189, "highest_NQR_line_MHz": 0.145}, "O1": {"Vzz_1e21_V_per_m2": 19.6, "asymmetry": 0.01, "isotope": "17O", "quadrupole_coupling_size_MHz": 12.2, "highest_NQR_line_MHz": 3.65}, "O2": {"Vzz_1e21_V_per_m2": 19.5, "asymmetry": 0.03, "isotope": "17O", "quadrupole_coupling_size_MHz": 12.1, "highest_NQR_line_MHz": 3.61}, "O3": {"Vzz_1e21_V_per_m2": -13.5, "asymmetry": 0.4, "isotope": "17O", "quadrupole_coupling_size_MHz": 8.35, "highest_NQR_line_MHz": 2.43}, "O4": {"Vzz_1e21_V_per_m2": 10.6, "asymmetry": 0.63, "isotope": "17O", "quadrupole_coupling_size_MHz": 6.56, "highest_NQR_line_MHz": 1.84}, "N": {"Vzz_1e21_V_per_m2": 2.17, "asymmetry": 0.86, "isotope": "14N", "quadrupole_coupling_size_MHz": 1.07, "highest_NQR_line_MHz": 1.04}, "Cl": {"Vzz_1e21_V_per_m2": -0.25, "asymmetry": 0.48, "Vzz_axis": "along a", "isotope": "35Cl", "quadrupole_coupling_size_MHz": 0.484, "highest_NQR_line_MHz": 0.251}}}, "structure": {"cell": {"a": 11.444, "b": 9.47, "c": 13.578, "beta": 114.47}, "sites": [["C", "8f", 0.0998, 0.1965, 0.588], ["C", "8f", 0.1106, 0.2268, 0.6909], ["C", "8f", 0.1204, 0.3039, 0.5275], ["C", "8f", 0.151, 0.4393, 0.5706], ["C", "8f", 0.1573, 0.4647, 0.6729], ["C", "8f", 0.1779, 0.4466, 0.0066], ["H", "4c", 0.25, 0.25, 0], ["H", "8f", 0.0768, 0.0903, 0.5568], ["H", "8f", 0.0995, 0.1493, 0.7448], ["H", "8f", 0.1136, 0.2843, 0.4467], ["H", "8f", 0.1476, 0.3831, 0.808], ["H", "8f", 0.1747, 0.4323, 0.2105], ["O", "8f", 0.0504, 0.0493, 0.3456], ["O", "8f", 0.1017, 0.2266, 0.2469], ["O", "8f", 0.1544, 0.4721, 0.9106], ["O", "8f", 0.2235, 0.331, 0.0566], ["N", "8f", 0.1378, 0.3588, 0.7293], ["Cl", "4e", 0, 0.1389, 0.25]], "relaxed_in": "r²SCAN+rVV10", "starting_structure": "a measured one from the Crystallography Open Database"}, "ground_state": {"method": "r²SCAN+rVV10", "program": "dft", "energy_above_hull_meV_per_atom": 428, "magnetic_order": "none"}, "notes_on_the_results": {"notes": ["By Löwdin's projections, Cl's p orbital along the axis of Vzz holds 1.01 electrons, and the two across it 1.01 each on average. These counts move charge from anions to cations, so they compare only between sites with like neighbours, and to about 0.03 electron. In our tests an imbalance of under 0.2 electron followed the gradient poorly.", "Where the asymmetry is near 1, Vzz's sign and axis say little.", "The remaining notes are on the crystal's structure and ground state.", "Its volume ends 7% smaller than in the measured structure from which it began. The calculation leaves out thermal and zero-point expansion."]}, "run_times": {"this_property": ["r²SCAN+rVV10 single point with electric field gradients (68 atoms, 75 k-points): 35 s on 16 vCPUs (Intel Xeon).", "r²SCAN+rVV10 single point (68 atoms, 75 k-points): 29 s on 16 vCPUs (AMD EPYC).", "Together these used 17 vCPU-minutes."]}}